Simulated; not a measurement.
{"material": "amorphous Si₈₅Al₁₅ oxynitride with 52% N", "nominal_atomic_percent": {"Al": 5.93, "N": 31.43, "O": 29.01, "Si": 33.63}, "how_its_cells_were_made": "The learned potential PET-MAD-S 1.6 cooled 6 melts of about 101 atoms (starting temperature 3700 to 4400 K) at 82 to 97 K/ps, with its pressure corrected to DFT's, to 45% of their starting temperature, and then to 300 K in a few ps. VASP, in r²SCAN+rVV10 without spin, then relaxed each glass's atoms and volume at 0 K. Springs kept the hot anions from pairing. So fast a quench leaves more disorder than a real glass has, and the composition may really crystallise or unmix.", "cell": "Number 5 of 6. One cell's values scatter about the glass's.", "atoms_in_the_cell": {"Al": 6, "N": 32, "O": 31, "Si": 35}, "structure": {"method": "A learned potential's quench, last relaxed in r²SCAN+rVV10 by our DFT code.", "cubic_cell_side_angstrom": 10.835, "positions_angstrom": {"Al": [[5.71, 8.5, 8.54], [10.6, 9.97, 1.38], [7.83, 10.76, 2.44], [1.34, 6.92, 5.18], [6.52, 2.38, 1.45], [0.89, 10.49, 9.13]], "N": [[9.57, 0.39, 2.14], [7.73, 3.78, 1.4], [10.27, 8.15, 1.57], [5.21, 7.46, 5.0], [6.77, 1.64, 8.23], [0.84, 5.53, 2.21], [5.55, 8.25, 10.41], [6.35, 5.76, 2.83], [6.6, 10.16, 9.1], [2.15, 5.44, 4.63], [4.31, 8.53, 7.49], [3.5, 1.02, 2.82], [3.92, 6.05, 2.64], [9.09, 0.45, 7.51], [6.69, 5.15, 5.96], [0.16, 2.8, 0.91], [6.82, 1.42, 2.91], [2.38, 7.96, 6.13], [8.61, 3.2, 6.98], [0.63, 4.35, 9.45], [2.53, 3.77, 2.33], [2.58, 6.41, 8.78], [0.29, 7.04, 10.11], [1.3, 1.51, 9.43], [9.23, 2.7, 9.75], [9.05, 5.98, 2.99], [6.88, 7.32, 7.73], [10.67, 9.79, 10.41], [0.35, 2.55, 3.36], [8.39, 8.05, 10.04], [6.96, 9.97, 6.34], [7.99, 7.56, 5.23]], "O": [[7.25, 4.05, 9.48], [6.08, 1.52, 0.04], [10.72, 7.26, 4.2], [8.55, 1.42, 5.0], [1.7, 4.63, 7.06], [4.81, 3.99, 4.12], [3.14, 3.57, 9.15], [2.37, 2.83, 5.23], [9.49, 8.46, 7.68], [1.18, 0.32, 1.56], [2.93, 7.57, 0.47], [9.32, 6.01, 8.4], [9.36, 5.25, 0.03], [2.11, 8.8, 9.06], [7.38, 9.95, 0.97], [0.03, 2.03, 6.06], [9.46, 5.38, 5.59], [0.64, 10.17, 7.44], [3.63, 9.99, 0.63], [4.16, 1.07, 9.1], [5.0, 8.34, 2.22], [4.14, 4.28, 6.47], [1.62, 0.47, 4.76], [7.95, 3.77, 4.14], [3.18, 1.95, 0.46], [9.62, 9.67, 5.43], [2.55, 9.59, 3.01], [6.2, 2.53, 5.52], [4.0, 10.03, 5.13], [7.63, 9.57, 3.64], [4.97, 3.38, 1.73]], "Si": [[7.82, 4.88, 2.69], [2.1, 4.73, 8.64], [0.82, 3.75, 2.14], [9.98, 9.86, 7.0], [8.39, 3.95, 10.69], [5.47, 3.99, 5.6], [10.02, 8.26, 10.65], [2.42, 5.36, 2.96], [7.98, 9.35, 5.17], [4.07, 8.55, 5.82], [7.26, 2.11, 4.32], [8.44, 7.42, 8.4], [8.21, 4.38, 5.84], [1.06, 1.99, 4.83], [4.34, 8.47, 0.7], [2.94, 2.02, 9.67], [1.94, 7.42, 10.03], [2.64, 4.31, 5.8], [10.35, 5.62, 9.62], [7.07, 9.1, 10.53], [2.79, 7.87, 7.79], [10.74, 1.52, 2.06], [9.33, 1.73, 6.4], [7.37, 0.07, 7.63], [10.46, 6.73, 2.41], [9.18, 6.63, 4.58], [3.52, 2.49, 1.94], [6.62, 6.92, 6.07], [5.21, 7.11, 3.26], [2.99, 10.75, 4.12], [5.0, 4.75, 2.71], [5.78, 0.93, 9.43], [7.93, 2.85, 8.55], [0.13, 2.72, 9.99], [2.76, 10.68, 1.78]]}}, "density": {"method": "The volume that VASP's r²SCAN+rVV10 gave after the learned potential's quench.", "known_error": "It was 4% from the measured density (root mean square) in 45 oxide glasses and dense films.", "g_per_cm3": 2.73}, "thermal_conductivity": {"method": "Calculated by the harmonic theory of Allen and Feldman, in r²SCAN+rVV10 without spin, by our plane-wave PAW DFT code. That relaxed the cell's atoms again at its volume, to 0.003 eV/Å, and found its force constants by perturbation theory, at 500 eV and Γ. They were interpolated to 4×4×4 wavevectors, with the long-ranged forces of the Born charges. A mode's diffusivity sums its couplings to the others by the heat flux, and we gave that sum's delta function a Gaussian's standard deviation of 1.6 meV, which is four spacings of the lower half of the modes. The modes have Bose–Einstein statistics, and the structure is frozen at every temperature. Anharmonicity, the long free paths of sound waves, any electrons' heat and a film's interfaces are left out.", "known_error": "It usually reads low, and it failed its check on films. For about 55 bulk oxide glasses at room temperature, it gave a median 0.8 of the measured value, and 0.65 to 1.1 for eight in ten. About a quarter of those were measured as diffusivities, which we multiplied by our own heat capacities. For 19 oxide and nitride films the median was 0.8 too, but that range was 0.5 to 1.6, and it predicted the changes between one laboratory's films no better than assuming none. In–Zn and In–Ga–Zn oxides read 0.45 to 0.75, and no oxide of Hf or Zr could be checked. Other temperatures are nearly unchecked, and the cold values can be much lower still, as Si₃N₄'s was at 100 K.", "cautions": ["Some of these results are doubtful; see the notes after them."], "at_300_k_w_per_m_k": 1.09, "along_x_y_and_z_at_300_k_w_per_m_k": [1.07, 1.09, 1.12], "by_temperature_w_per_m_k": {"100 K": 0.441, "150 K": 0.68, "200 K": 0.859, "250 K": 0.993, "300 K": 1.09, "400 K": 1.23, "500 K": 1.32, "600 K": 1.38}, "notes_on_the_results": {"cautions": ["In this cell, halving or doubling the Gaussian changes the value at 100 K by 12%."]}}, "dielectric_response": {"method": "Perturbation theory in r²SCAN+rVV10 by our DFT code, on a shifted 2×2×2 mesh, with the ions' part from the harmonic modes at Γ. One soft mode can dominate that part in a cell.", "known_error": "These weren't themselves checked against measurements. In 356 oxide cells both constants were a median 2% above those of a method in VASP, whose static constant erred by about 25% against measured oxides. That one was 1.6 to 1.8 times too high for five of nine films with much La or Zr, and only 0.4 to 0.6 of the four highest measured constants, those of Nb₂O₅, SrTa₂O₆, LaLuO₃ and a bismuth borate.", "electronic_dielectric_constant": 3.1, "static_dielectric_constant": 6.13, "mean_born_charges_e": {"Al": 2.71, "N": -2.19, "O": -1.83, "Si": 3.16}}, "run_times": ["r²SCAN+rVV10 relaxation, perturbation theory with a field and Allen–Feldman sums in our DFT code (104 atoms): 414 s on 16 vCPUs (Intel Xeon)."]}